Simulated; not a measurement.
{"formula": "CaMoO3", "space_group": "P2_1/c", "property": "orbital make-up of the electronic states", "method": {"name": "r²SCAN+U (U = 2.7 eV on Mo), with Löwdin's projections of the states", "program": "our DFT code", "known_error": "In our tests on eleven compounds of Cr to Ni, VASP's U, which acts on other orbitals than our DFT code's, gave the d states 1 to 9 points more of the valence edge, in one made the lowest empty state another band's, and moved the d states' centre up by up to 0.4 eV and the anion's p down by up to 0.6 in the five where those were compared, while another choice of orbitals often changes a share by 10 to 60% of itself."}, "notes": ["Our DFT code projects the states on free atoms' orbitals, made orthogonal by Löwdin's method, and our own script averages over energy, so counts and shares are approximate.", "A shell's centre is the mean energy of the middle 80% of its filled states, over all its element's atoms, and its marks are the means around their 10% and 90% points. Its count includes its share of the bonds, so a formally empty shell has one too.", "What a shell has below the lowest energy that is counted, as in the 2s bands of N, O and F, is left out, so its count can be short.", "Energies are from the valence-band top, and states are counted down to −12 eV. A shell may have gaps between its marks, so its centre is a mean and needn't be a level. Weight in a distant band can pull a mark far out, and the centre too.", "The U lowers the filled states of the shell that it acts on and raises the empty ones, so these figures depend on its size.", "The shares of the highest filled and the lowest empty state are means over any states that are degenerate with them. Those within 0.3 eV can differ, since a flatter band nearby can outweigh that state.", "The rest of the states lies in shells that aren't named, such as most elements' outer s, or in no orbital, as between the atoms. Most metals' empty p shells aren't projected on, so their neighbours' counts and shares take in part of that weight.", "The empty d shell of Ca is projected on for the shares, and not for the counts.", "The d shell of Ca is wide enough to take in part of the neighbours' states, so its weight in the filled states can be too high.", "The remaining notes are on the crystal's structure and ground state.", "The gap in r²SCAN+U may be too narrow, but a U on Mo or W can also open a gap in a crystal that is really a metal.", "r²SCAN+U can choose the wrong magnetic order, or give one to a crystal that really has none."], "caution": "The crystal's structure or ground state is in some doubt; see the notes after the results.", "structure": {"cell": {"a": 7.711, "b": 5.466, "c": 5.692, "beta": 89.97}, "sites": [["Ca", "4e", 0.2502, 0.0164, 0.4458], ["Mo", "2a", 0, 0, 0], ["Mo", "2b", 0.5, 0, 0], ["O", "4e", 0.0486, 0.2037, 0.6957], ["O", "4e", 0.2503, 0.5951, 0.5308], ["O", "4e", 0.4482, 0.1933, 0.709]], "relaxed_in": "r²SCAN+U (U = 2.7 eV on Mo)", "starting_structure": "a calculated one from the Alexandria database"}, "values": {"filled_shells": {"Mo 4d": {"electrons_per_atom": 3.8, "centre_eV": -4.07, "lower_mark_eV": -6.5, "upper_mark_eV": -0.4}, "O 2p": {"electrons_per_atom": 5.1, "centre_eV": -4.0, "lower_mark_eV": -6.1, "upper_mark_eV": -2.1}}, "shares_within_0.3_eV_of_the_valence_band_top_percent": {"Mo 4d": 50, "O 2p": 45, "Ca 3d": 2, "the rest": 3}, "shares_within_0.3_eV_of_the_conduction_band_bottom_percent": {"Mo 4d": 72, "O 2p": 22, "Ca 3d": 2, "the rest": 4}, "shares_of_the_highest_filled_state_percent": {"Mo 4d": 49, "O 2p": 47, "Ca 3d": 2, "the rest": 2}, "shares_of_the_lowest_empty_state_percent": {"Mo 4d": 78, "O 2p": 15, "Ca 3d": 3, "the rest": 4}}, "ground_state": {"method": "r²SCAN+U", "program": "our DFT code", "energy_above_hull_meV_per_atom": 0, "magnetic_order": "antiferromagnetic"}, "notes_on_the_results": {"notes": ["The remaining notes are on the crystal's structure and ground state.", "The crystal's structure is within 0.1 Å of space group Pnma.", "The electrons with a U may settle in several states, and this is the lowest that a search found in this cell."]}, "run_times": {"this_property": ["Our DFT code, r²SCAN+U single point with density of states, 2 runs (20 atoms, 100 k-points, 800-point k-mesh for the density of states, spin-polarised): 2.4 to 2.6 min each on 16 vCPUs (AMD EPYC).", "Of these, the runs added for the analysis of the shells (methods run: r²SCAN+U) used 42 vCPU-minutes.", "Of these, the runs added for the analysis of the band edges (methods run: r²SCAN+U) used 39 vCPU-minutes.", "A calculation may also rest on runs that weren't added for it."]}}